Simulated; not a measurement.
{"formula": "BaPd6Ge4", "space_group": "P-6m2", "property": "plasma frequency and Fermi velocity", "method": {"name": "r²SCAN", "program": "The DFT code and BoltzTraP2 26.3.1", "known_error": "In our tests on 28 metals, its plasma frequencies missed the measured ones by 13% in the median and were mostly too high, most of all in the magnets Fe and FeSn, at 1.7 and 2.6 times the measured."}, "notes": ["BoltzTraP2 interpolated the bands from 592 irreducible k-points. The sums over the Fermi surface are at 300 K, without spin–orbit coupling. The plasma frequency is Drude's, unscreened. All electrons are taken to have one mean free path λ, which isn't calculated. Correlations that make electrons heavier are left out."], "structure": {"cell": {"a": 7.288, "c": 4.138}, "sites": [["Ba", "1a", 0, 0, 0], ["Pd", "3j", 0.535, 0.465, 0], ["Pd", "3k", 0.2044, 0.7956, 0.5], ["Ge", "1c", "1/3", "2/3", 0], ["Ge", "3k", 0.7979, 0.2021, 0.5]], "relaxed_in": "r²SCAN", "starting_structure": "a calculated one from the Alexandria database"}, "values": {"plasma_frequency_eV": 3.52, "rms_fermi_velocity_1e5_m_per_s": 4.64, "resistivity_times_mean_free_path_1e-16_ohm_m2": 19.7, "lowest_plasma_frequency_eV": 2.75, "highest_plasma_frequency_eV": 4.69, "resistivity_times_mean_free_path_along_best_axis_1e-16_ohm_m2": 11.9, "resistivity_times_mean_free_path_along_worst_axis_1e-16_ohm_m2": 29.4}, "ground_state": {"method": "r²SCAN", "program": "dft", "energy_above_hull_meV_per_atom": 33, "magnetic_order": "none"}, "notes_on_the_results": {"notes": ["The plasma frequency is 2.75 eV in the ab plane and 4.69 along c, with a root mean square of 3.52. On their own k-mesh, these sums have 0.38 states per eV and atom at the Fermi level.", "The resistivity times λ is 29.4 × 10⁻¹⁶ Ω m² in the ab plane and 11.9 along c, with a harmonic mean of 19.7."]}, "run_times": {"this_property": ["r²SCAN single point with band energies (11 atoms, 360 k-points, bands at 48 k-points): 32 s on 4 vCPUs (AMD EPYC).", "r²SCAN single point with band energies, 6 runs (11 atoms, 360 k-points): from 18 s (bands at 108 k-points) to 40 s (bands at 592 k-points) on 16 vCPUs, summing to 3.3 min.", "BoltzTraP2, band interpolation and Boltzmann transport, 4 runs (11 atoms, 7 bands): from 5 s (48 irreducible k-points) to 8 s (592 irreducible k-points) on 4 vCPUs (Intel Xeon), summing to 26 s.", "Together these used 57 vCPU-minutes."]}}